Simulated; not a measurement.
{"formula": "Ga2O3", "crystal": "β-Ga2O3", "space_group": "C2/m", "property": "how much a point defect lowers the lattice thermal conductivity", "of": {"defect": "Cu on Ga's site", "site": "4i (0.3412, 0, 0.1853)", "charge": 0, "unpaired_electrons": 2, "guest's_distance_from_that_site_in_r²SCAN_Å": 0.05, "masses_amu": {"Cu": 63.5, "Ga": 69.7}, "1e20_per_cm3_as_percent_of_the_atoms": 0.11}, "series": ["Defects on Ga's site in β-Ga2O3, at a charge of 0, as scatterers of heat", "Cu on Ga's site in β-Ga2O3, at each charge, as a scatterer of heat", "Cu on Ga's site in different crystals, at a charge of 0, as a scatterer of heat"], "method": {"programs": "VASP 6.6.1 for the forces, phono3py 4.13 for three-phonon scattering and the Boltzmann equation, FourPhonon 1.3 for four-phonon scattering, and our own scripts for the sum over the three lowest branches, isotope scattering (by Tamura's formula), relaxations, force constants and T-matrix", "steps": ["The defect's spin and starting structure were taken from a separate search of ours in VASP, among several structures.", "It was relaxed in r²SCAN in supercells of 90 and 160 sites, and from r²SCAN's structure in HSE06 and in PBEsol in 90, each at that method's own lattice constants, with its spin held. Its distances and stretching constants are given for the large supercell in r²SCAN, and for the small one in the other two. ", "In each of those, force constants were calculated for the guest and its first neighbours, and for any far-moved or spin-bearing atoms and their neighbours, by moves of ±0.02 Å, with symmetry used for equivalent atoms. In r²SCAN's small supercell that was done for the nearest 16 atoms, out to about the second neighbours, and every method takes the outer ones' part from there. HSE06 and PBEsol take the change from the small supercell to the large one from r²SCAN. Further out, to about 9 Å, the change in the force constants comes from the defect's strain and the pure crystal's third-order constants.", "Each phonon's rate of scattering is the T-matrix's, which holds to all orders for one defect in an endless crystal (after Mingo and others, 2010). It's averaged over the defect's orientations, multiplied by the concentration, and added to the phonon's other rates. A rate that is given for a frequency is a weighted mean over the phonons within about 12% of it, each scaled to it as the fourth power (or within about 20% and as the square, for the pure crystal's). So near a sharp resonance it can be far from the rate at that very frequency. Mass and bonds interfere, so their separate parts don't add up to the whole. A resonance here is a frequency at which one scattering channel's phase shift rises through an odd multiple of π/2, where that channel scatters as strongly as it can. It may be sharp or very broad, and is counted only if the shift goes on by at least 0.1π before it falls back. The shifts are found with the crystal's spectrum smoothed over about 0.2% of its highest frequency, so a resonance that needs a sharper feature of that spectrum, such as a flat band's edge, isn't counted. In 200 tests on coarser grids of frequencies and wavevectors, 96% gave the same result within 3%. In the others the lowest resonance moved by up to 60%, or was found on only one grid.", "The pure crystal was relaxed in each method, at 0 K and with no thermal expansion. HSE06's was relaxed in r²SCAN with the hybrid's change in the forces and stress added, as found in a supercell of 90 atoms.", "Its harmonic force constants come from moving each atom by ±0.02 Å, in r²SCAN in a supercell of 160 atoms. HSE06's and PBEsol's are those, plus the method's own difference from r²SCAN in 90 atoms. Each supercell has one k-point, away from Γ, and a cutoff of 420 eV. The dipoles' long-range part has VASP's Born charges in PBEsol, and the electronic permittivity in r²SCAN from our DFT code. It's multiplied by 1.05 in HSE06 and 0.91 in PBEsol, as fitted to their distant force constants.", "Its third- and fourth-order constants were fitted to the forces in small, randomly shaken supercells, in r²SCAN and in PBEsol. HSE06 has no fit of its own. It takes r²SCAN's, with the third order multiplied by 0.99, the ratio of the two methods' cubic forces in one shaken supercell.", "The conductivity is the lattice's alone, with three-phonon, four-phonon and natural isotope scattering, and is a mean over directions unless one is named. Relaxation times were summed over a mesh of 2,990 wavevectors, except in the three lowest branches, which our own script summed over 6,000 distinct ones that crowd towards Γ. There the three- and four-phonon rates are interpolated, with the three-phonon ones near Γ calculated on meshes two and four times as fine. For longer waves than were calculated, both are taken to fall as the square of the frequency. What the full solution of the Boltzmann equation adds to the relaxation times' result was taken from a mesh of 126 wavevectors, and the tunnelling between branches was added."], "known_error": "This method missed our pass mark against measurements at 300 K. For 11 impurities that give few free carriers, r²SCAN's added thermal resistivity is typically off by a factor of 1.6, either way, where the mark was 1.5. The worst three are off by 2.5 to 3, and the conductivity itself typically by 22%. Of 21 pairs of their samples that differ clearly, 15 are in the right order. A twelfth impurity gave no result. No oxide is in that check. The change in the force constants is cut off beyond the nearest atoms, in every method alike. Against r²SCAN's own forces for a frozen sound wave, on ten dopants, that put the bonds' part of the scattering off by about 10% in the middle of the acoustic band, and by a typical factor of 1.5 (2.7 at worst) at the lowest frequencies tested, either way. Against published calculations of 12 defects, r²SCAN's added resistivity is within 40% for nine. For three shallow dopants it's about two to four times smaller than theirs, which we haven't explained."}, "results": {"r²SCAN": {"mean_conductivity_at_300_K_W_per_m_K": {"pure": 19.0, "1e17 per cm³": 19.0, "1e18 per cm³": 19.0, "1e19 per cm³": 19.0, "1e20 per cm³": 18.6, "1e21 per cm³": 15.9}, "defects_per_cm3_that_lower_it_by": {"a tenth": 5.1e+20, "half": "over 1e21"}, "with_1e20_defects_per_cm3": {"fall_at_300_K_percent": 2.4, "added_thermal_resistivity_at_300_K_m_K_per_kW": 1.3, "conductivity_at_300_K_with_part_of_the_scattering_W_per_m_K": {"the change of mass alone": 19.0, "the change of the bonds alone": 18.6}, "other_conductivities_W_per_m_K": {"along a, at 300 K": {"pure": 14.1, "with_defects": 13.8}, "along b, at 300 K": {"pure": 24.5, "with_defects": 23.8}, "across a and b, at 300 K": {"pure": 18.6, "with_defects": 18.1}, "at 200 K": {"pure": 32.5, "with_defects": 31.1}, "at 400 K": {"pure": 13.6, "with_defects": 13.4}, "at 600 K": {"pure": 8.71, "with_defects": 8.62}, "with boundaries that limit free paths to 20 nm, at 300 K": {"pure": 6.17, "with_defects": 6.01}, "with boundaries that limit free paths to 100 nm, at 300 K": {"pure": 10.2, "with_defects": 9.89}, "with boundaries that limit free paths to 1000 nm, at 300 K": {"pure": 15.0, "with_defects": 14.6}}, "below_which_half_of_the_heat_is_carried_by_relaxation_times_at_300_K": {"frequency_THz": {"pure": 2.3}, "free_path_nm": {"pure": 79}}, "mean_scattering_rates_of_phonons_at_300_K_per_ns": {"1 THz": {"by_the_defects": 0.066, "by_their_mass_alone": 0.00063, "by_their_bonds_alone": 0.066, "in_the_pure_crystal": 16}, "1.5 THz": {"by_the_defects": 0.28, "by_their_mass_alone": 0.0034, "by_their_bonds_alone": 0.28, "in_the_pure_crystal": 36}, "2 THz": {"by_the_defects": 0.81, "by_their_mass_alone": 0.013, "by_their_bonds_alone": 0.8, "in_the_pure_crystal": 63}, "3 THz": {"by_the_defects": 3.0, "by_their_mass_alone": 0.065, "by_their_bonds_alone": 2.9, "in_the_pure_crystal": 130}, "4 THz": {"by_the_defects": 17, "by_their_mass_alone": 0.55, "by_their_bonds_alone": 16, "in_the_pure_crystal": 210}, "6 THz": {"by_the_defects": 27, "by_their_mass_alone": 0.83, "by_their_bonds_alone": 23, "in_the_pure_crystal": 320}}}, "lowest_resonance": {"frequency_THz": 5.1}, "the_guest's_neighbours": [{"to": "1 O", "distance_Å": 1.95, "stretching_constant_eV_per_Å2": 6.0}, {"to": "2 O", "distance_Å": 1.98, "stretching_constant_eV_per_Å2": 4.8}, {"to": "1 O", "distance_Å": 2.0, "stretching_constant_eV_per_Å2": 4.1}, {"to": "2 O", "distance_Å": 2.06, "stretching_constant_eV_per_Å2": 2.3}], "Ga's_neighbours_in_the_pure_crystal": [{"to": "3 O", "distance_Å": 1.95, "stretching_constant_eV_per_Å2": 6.1}, {"to": "1 O", "distance_Å": 2.01, "stretching_constant_eV_per_Å2": 3.3}, {"to": "2 O", "distance_Å": 2.08, "stretching_constant_eV_per_Å2": 1.2}], "principal_stiffnesses_against_moving_that_atom_alone_eV_per_Å2": {"Cu": [14.6, 19.3, 19.9], "Ga in the pure crystal": [13.7, 18.4, 19.8]}}, "HSE06": {"mean_conductivity_at_300_K_W_per_m_K": {"pure": 16.4, "1e17 per cm³": 16.4, "1e18 per cm³": 16.4, "1e19 per cm³": 16.4, "1e20 per cm³": 16.1, "1e21 per cm³": 14.0}, "defects_per_cm3_that_lower_it_by": {"a tenth": 6e+20, "half": "over 1e21"}, "with_1e20_defects_per_cm3": {"fall_at_300_K_percent": 2.1, "added_thermal_resistivity_at_300_K_m_K_per_kW": 1.3, "conductivity_at_300_K_with_part_of_the_scattering_W_per_m_K": {"the change of mass alone": 16.4, "the change of the bonds alone": 16.1}, "other_conductivities_W_per_m_K": {"along a, at 300 K": {"pure": 12.1, "with_defects": 11.9}, "along b, at 300 K": {"pure": 20.9, "with_defects": 20.4}, "across a and b, at 300 K": {"pure": 16.3, "with_defects": 16.0}, "at 200 K": {"pure": 27.7, "with_defects": 26.7}, "at 400 K": {"pure": 11.8, "with_defects": 11.6}, "at 600 K": {"pure": 7.61, "with_defects": 7.55}, "with boundaries that limit free paths to 20 nm, at 300 K": {"pure": 5.65, "with_defects": 5.52}, "with boundaries that limit free paths to 100 nm, at 300 K": {"pure": 9.04, "with_defects": 8.81}, "with boundaries that limit free paths to 1000 nm, at 300 K": {"pure": 13.1, "with_defects": 12.7}}, "below_which_half_of_the_heat_is_carried_by_relaxation_times_at_300_K": {"frequency_THz": {"pure": 2.2}, "free_path_nm": {"pure": 74}}, "mean_scattering_rates_of_phonons_at_300_K_per_ns": {"1 THz": {"by_the_defects": 0.056, "by_their_mass_alone": 0.00062, "by_their_bonds_alone": 0.055, "in_the_pure_crystal": 21}, "1.5 THz": {"by_the_defects": 0.25, "by_their_mass_alone": 0.0033, "by_their_bonds_alone": 0.25, "in_the_pure_crystal": 47}, "2 THz": {"by_the_defects": 0.78, "by_their_mass_alone": 0.013, "by_their_bonds_alone": 0.76, "in_the_pure_crystal": 82}, "3 THz": {"by_the_defects": 3.2, "by_their_mass_alone": 0.071, "by_their_bonds_alone": 3.0, "in_the_pure_crystal": 160}, "4 THz": {"by_the_defects": 20, "by_their_mass_alone": 0.66, "by_their_bonds_alone": 19, "in_the_pure_crystal": 280}, "6 THz": {"by_the_defects": 25, "by_their_mass_alone": 0.89, "by_their_bonds_alone": 19, "in_the_pure_crystal": 380}}}, "lowest_resonance": {"frequency_THz": 5.1}, "the_guest's_neighbours": [{"to": "1 O", "distance_Å": 1.95, "stretching_constant_eV_per_Å2": 5.9}, {"to": "2 O", "distance_Å": 1.97, "stretching_constant_eV_per_Å2": 5.1}, {"to": "1 O", "distance_Å": 1.99, "stretching_constant_eV_per_Å2": 4.2}, {"to": "2 O", "distance_Å": 2.06, "stretching_constant_eV_per_Å2": 2.3}], "Ga's_neighbours_in_the_pure_crystal": [{"to": "2 O", "distance_Å": 1.94, "stretching_constant_eV_per_Å2": 5.8}, {"to": "1 O", "distance_Å": 1.94, "stretching_constant_eV_per_Å2": 5.4}, {"to": "1 O", "distance_Å": 2.01, "stretching_constant_eV_per_Å2": 3.1}, {"to": "2 O", "distance_Å": 2.08, "stretching_constant_eV_per_Å2": 0.8}], "principal_stiffnesses_against_moving_that_atom_alone_eV_per_Å2": {"Cu": [15.9, 20.6, 20.6], "Ga in the pure crystal": [13.3, 17.4, 19.4]}}, "PBEsol": {"mean_conductivity_at_300_K_W_per_m_K": {"pure": 17.2, "1e17 per cm³": 17.2, "1e18 per cm³": 17.2, "1e19 per cm³": 17.2, "1e20 per cm³": 16.8, "1e21 per cm³": 14.2}, "defects_per_cm3_that_lower_it_by": {"a tenth": 4.6e+20, "half": "over 1e21"}, "with_1e20_defects_per_cm3": {"fall_at_300_K_percent": 2.7, "added_thermal_resistivity_at_300_K_m_K_per_kW": 1.6, "conductivity_at_300_K_with_part_of_the_scattering_W_per_m_K": {"the change of mass alone": 17.2, "the change of the bonds alone": 16.8}, "other_conductivities_W_per_m_K": {"along a, at 300 K": {"pure": 12.5, "with_defects": 12.2}, "along b, at 300 K": {"pure": 22.4, "with_defects": 21.7}, "across a and b, at 300 K": {"pure": 16.8, "with_defects": 16.3}, "at 200 K": {"pure": 29.1, "with_defects": 27.7}, "at 400 K": {"pure": 12.3, "with_defects": 12.1}, "at 600 K": {"pure": 7.93, "with_defects": 7.84}, "with boundaries that limit free paths to 20 nm, at 300 K": {"pure": 5.83, "with_defects": 5.66}, "with boundaries that limit free paths to 100 nm, at 300 K": {"pure": 9.48, "with_defects": 9.17}, "with boundaries that limit free paths to 1000 nm, at 300 K": {"pure": 13.8, "with_defects": 13.3}}, "below_which_half_of_the_heat_is_carried_by_relaxation_times_at_300_K": {"frequency_THz": {"pure": 2.2}, "free_path_nm": {"pure": 72}}, "mean_scattering_rates_of_phonons_at_300_K_per_ns": {"1 THz": {"by_the_defects": 0.086, "by_their_mass_alone": 0.00073, "by_their_bonds_alone": 0.085, "in_the_pure_crystal": 18}, "1.5 THz": {"by_the_defects": 0.35, "by_their_mass_alone": 0.0039, "by_their_bonds_alone": 0.35, "in_the_pure_crystal": 40}, "2 THz": {"by_the_defects": 1.1, "by_their_mass_alone": 0.015, "by_their_bonds_alone": 1.1, "in_the_pure_crystal": 70}, "3 THz": {"by_the_defects": 4.0, "by_their_mass_alone": 0.075, "by_their_bonds_alone": 3.8, "in_the_pure_crystal": 140}, "4 THz": {"by_the_defects": 20, "by_their_mass_alone": 0.6, "by_their_bonds_alone": 19, "in_the_pure_crystal": 230}, "6 THz": {"by_the_defects": 28, "by_their_mass_alone": 0.6, "by_their_bonds_alone": 24, "in_the_pure_crystal": 350}}}, "lowest_resonance": {"frequency_THz": 4.9}, "the_guest's_neighbours": [{"to": "1 O", "distance_Å": 1.95, "stretching_constant_eV_per_Å2": 6.0}, {"to": "2 O", "distance_Å": 1.99, "stretching_constant_eV_per_Å2": 4.5}, {"to": "1 O", "distance_Å": 2.0, "stretching_constant_eV_per_Å2": 4.1}, {"to": "2 O", "distance_Å": 2.06, "stretching_constant_eV_per_Å2": 2.4}], "Ga's_neighbours_in_the_pure_crystal": [{"to": "3 O", "distance_Å": 1.95, "stretching_constant_eV_per_Å2": 5.7}, {"to": "1 O", "distance_Å": 2.02, "stretching_constant_eV_per_Å2": 3.2}, {"to": "2 O", "distance_Å": 2.08, "stretching_constant_eV_per_Å2": 1.2}], "principal_stiffnesses_against_moving_that_atom_alone_eV_per_Å2": {"Cu": [13.5, 18.2, 18.8], "Ga in the pure crystal": [12.6, 16.7, 18.4]}}}, "agreement": "At 300 K, 1e20 of these defects per cm³ lower the mean conductivity by 2.4% in r²SCAN, 2.1% in HSE06 and 2.7% in PBEsol. So the methods roughly agree on the added resistivity, whose largest value is 1.23 times the smallest. Beside that of the Ga that it replaces, the guest's mean stiffness is 4% higher in r²SCAN, 14% higher in HSE06 and 6% higher in PBEsol. In every method the change of the bonds alone scatters more than that of mass. The lowest resonance is at 5.1 THz in r²SCAN, 5.1 THz in HSE06 and 4.9 THz in PBEsol.", "structure": {"host": {"cell_in_Å": {"r²SCAN": {"a": 12.276, "b": 3.047, "c": 5.822, "β": 103.8}, "HSE06": {"a": 12.285, "b": 3.042, "c": 5.807, "β": 103.736}, "PBEsol": {"a": 12.273, "b": 3.049, "c": 5.811, "β": 103.733}}, "sites_in_r²SCAN": [["Ga", "4i", 0.0907, 0.0, 0.295], ["Ga", "4i", 0.3412, 0.0, 0.1853], ["O", "4i", 0.1647, 0.0, 0.6094], ["O", "4i", 0.1733, 0.0, 0.0629], ["O", "4i", 0.4963, 0.0, 0.7561]], "starting_structure": "a measured one from the Crystallography Open Database"}, "the_guest's_place_in_r²SCAN_as_fractions_of_the_cell": [0.34, 0.0, 0.177], "nearby_atoms_in_r²SCAN_in_Å_from_the_guest_with_x_along_a_and_y_in_the_plane_of_a_and_b": [["Cu", 0.0, 0.0, 0.0], ["O", 1.91, 0.0, 0.4], ["O", -0.39, -1.53, 1.2], ["O", -0.39, 1.53, 1.2], ["O", -1.89, 0.0, -0.65], ["O", 0.17, -1.54, -1.36], ["O", 0.17, 1.54, -1.36], ["Ga", 0.0, 3.04, 0.04], ["Ga", 0.0, -3.04, 0.04], ["Ga", -1.72, -1.52, -2.05], ["Ga", -1.72, 1.52, -2.05], ["Ga", -3.21, 0.0, 0.68], ["Ga", 0.12, -1.52, 2.97], ["Ga", 0.12, 1.52, 2.97], ["Ga", 2.9, -1.52, 0.67], ["Ga", 2.9, 1.52, 0.67]]}, "notes": {"on all the methods": ["These values are for this defect alone, spread at random, with no clusters or precipitates. The higher concentrations may be far more than the crystal can dissolve.", "Scattering by the defect's spin, or by its hopping between equivalent distortions, is left out.", "Spin–orbit coupling is left out.", "In r²SCAN, the added resistivity at 1e20 per cm³ changes by 3% without the finest mesh of wavevectors, by relaxation times, and by 14% if the second neighbours' own force constants come from the strain alone.", "One of the pure crystal's shear moduli can be found from its long waves in two ways, which elasticity requires to agree. As speeds of sound, they differ by 8% in r²SCAN, probably from errors in the supercell's most distant force constants. ", "The pure crystal's own force constants and scattering rates were calculated once beforehand, in 1,291 core-hours, which the runs below leave out."]}, "run_times": ["r²SCAN relaxation in VASP, 3 runs (90 to 160 atoms): 476 to 7,679 s each on 32 vCPUs (AMD EPYC, Intel Xeon).", "r²SCAN force constants in VASP, 10 runs (90 to 160 atoms): 2,204 to 6,325 s each on 32 vCPUs (AMD EPYC, Intel Xeon).", "the change in the force constants, and the supercell's stability, 4 runs: 1 to 3 s each on 4 vCPUs (AMD EPYC, Intel Xeon).", "the T-matrix, and the Boltzmann equation in phono3py, 3 runs: 133 to 160 s each on 16 vCPUs (AMD EPYC, Intel Xeon).", "the scattering's phase shifts, for any resonances, 3 runs: 50 to 68 s each on 16 vCPUs (AMD EPYC).", "HSE06 relaxation in VASP (90 atoms): 3,796 s on 32 vCPUs (AMD EPYC).", "HSE06 single point, with the orbitals' phases, in VASP (90 atoms): 1,615 s on 32 vCPUs (Intel Xeon).", "HSE06 force constants in VASP, 5 runs (90 atoms): 5,775 to 7,055 s each on 32 vCPUs (AMD EPYC, Intel Xeon).", "PBEsol relaxation in VASP (90 atoms): 515 s on 16 vCPUs (Intel Xeon).", "PBEsol force constants in VASP, 2 runs (90 atoms): 2,248 to 2,403 s each on 16 vCPUs (Intel Xeon)."]}